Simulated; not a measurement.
{"formula": "VFeGe", "space_group": "C2/m", "property": "electric field gradients and quadrupole couplings", "method": {"name": "r²SCAN", "program": "dft", "known_error": "In our tests on 74 crystals, none a known magnet or with a U, 83 quadrupole couplings lay typically 10% from the measured ones, but small ones can be far off, and in four salts with nearly degenerate d orbitals Fe's Mössbauer splittings were mostly 1.6 to 3 times too large."}, "notes": ["The gradients are for atoms at rest. Vzz is the tensor's principal value of largest size. A coupling is the size of eQVzz/h, for the isotope's tabulated quadrupole moment Q (Stone, IAEA, INDC(NDS)-0833, 2021). A site's number counts its element's sites in the structure's order.", "The gradients are those of the magnetic state, whose order, uneven filling of the orbitals or slight distortion can give a site a gradient or an asymmetry that the structure's symmetry forbids. Where it makes a site's atoms differ, the largest is given. An NQR line leaves out the hyperfine field of that order, which would split it.", "The remaining notes are on the crystal's structure and ground state.", "r²SCAN puts the magnetic metals Cr, Fe and Co too low in energy beside many of their compounds, so one that has been made can seem unstable, most of all where that element is among its competing phases.", "r²SCAN can give a metal moments that are too large, or that the real one lacks, and can choose the wrong order."], "caution": "Some of these results are doubtful; see the notes after them.", "values": {"sites": {"V1": {"Vzz_1e21_V_per_m2": -4.18, "asymmetry": 0.39, "Vzz_axis": "towards a neighbouring V", "isotope": "51V", "quadrupole_coupling_size_MHz": 5.26, "highest_NQR_line_MHz": 1.11}, "V2": {"Vzz_1e21_V_per_m2": -5.07, "asymmetry": 0.0, "Vzz_axis": "towards a neighbouring V", "isotope": "51V", "quadrupole_coupling_size_MHz": 6.37, "highest_NQR_line_MHz": 1.36}, "Fe": {"Vzz_1e21_V_per_m2": 3.44, "asymmetry": 0.64}, "Ge": {"Vzz_1e21_V_per_m2": 6.33, "asymmetry": 0.26, "isotope": "73Ge", "quadrupole_coupling_size_MHz": 30.0, "highest_NQR_line_MHz": 4.97}}}, "structure": {"cell": {"a": 7.123, "b": 4.153, "c": 5.243, "beta": 90.82}, "sites": [["V", "2a", 0, 0, 0], ["V", "2c", 0, 0, 0.5], ["Fe", "4i", 0.324, 0, 0.2042], ["Ge", "4i", 0.3385, 0, 0.7252]], "relaxed_in": "r²SCAN", "starting_structure": "a calculated one from the Open Quantum Materials Database"}, "ground_state": {"method": "r²SCAN", "program": "dft", "energy_above_hull_meV_per_atom": 103, "magnetic_order": "antiferromagnetic"}, "notes_on_the_results": {"notes": ["By Löwdin's projections, V1's d orbitals hold 4.02 electrons, and dxy + dx²−y² − (dxz + dyz)/2 − dz² is −0.25, with z along the axis of Vzz; V2's d orbitals hold 4.03 electrons, and dxy + dx²−y² − (dxz + dyz)/2 − dz² is −0.18, with z along the axis of Vzz. These counts move charge from anions to cations, so they compare only between sites with like neighbours, and to about 0.03 electron. A positive imbalance makes Vzz more positive, but uneven p orbitals, which aren't counted, often outweigh it.", "At Fe and Ge, a coarser mesh of k-points may change the gradient by up to a quarter, or by 0.04 × 10²¹ V/m² where it is small.", "The remaining notes are on the crystal's structure and ground state.", "The crystal's relaxation began in space group P6_3/mmc with 6 atoms in the primitive cell, and didn't keep that symmetry.", "Another structure of this formula, one built by analogy with a form of VNiGe, in space group Pnma, lies 51 meV per atom below the crystal.", "Against the structure on which the magnetic orders were first compared, the lowest one's relaxation strains the crystal by up to 1.3% and shifts atoms by up to 0.25 Å."]}, "run_times": {"this_property": ["r²SCAN single point with electric field gradients, 2 runs (12 atoms, spin-polarised): 51 s (576 k-points) and 87 s (1,215 k-points) on 16 vCPUs (Intel Xeon).", "r²SCAN single point (12 atoms, 576 k-points, spin-polarised): 62 s on 16 vCPUs (Intel Xeon).", "Together these used 53 vCPU-minutes."]}}